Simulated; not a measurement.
{"series": "Core levels of the products of the adsorption of HBr on α-Al₂O₃(0001)", "what_changes": "how the surface is ended", "about": "These values are gathered from the members' own records, and the series may have further members that aren't given here. A pair of members is compared in the methods that have both. The methods disagree on it if two put it in opposite orders, each by more than any stated margin, and it's otherwise too close to tell if one is within that margin. Signs are counted likewise. A percentage is null where the mean size is within the margin. Agreement between methods doesn't show that they're right.", "quantities": [{"quantity": "Br 3d5/2 binding energy from the clean face's vacuum level, in eV", "methods_and_checks": ["Plane-wave PAW DFT in VASP 6.6.1, as the difference of total energies with and without a core hole, corrected on a surface for the hole's periodic images. Each functional takes the same structure, which r²SCAN+rVV10 in our DFT code relaxed, mostly from a learned potential's proposal. Each element's binding energies are tied to one measured line, so the functionals' agreement on their size shows little, and it's their changes between members that test them. The runs have a frozen core, and on our test molecules r²SCAN's 2p shifts of Al, Si, P and S were on average 6 to 7% larger than all-electron PySCF's, by up to 0.6 eV, and some metals' were off by as large a share or more. A small shift whose initial- and final-state parts nearly cancel can be off by a larger one. A member with unlike atoms of an element gives the sort that its note names. Unless the quantity names an element, that atom can be of another element from one member to the next, as the one that binds comes first. Outside metals each face has its own zero, its vacuum level, so a change of binding energy between faces includes that of their potentials, and spectra wouldn't show it as it stands. Members can differ in their site and coverage, and their own records have the known errors."], "members": [{"member": "bare α-Al₂O₃(0001)", "note": "3d5/2 of Br, bonded to Al of the surface; its sort is unchecked against measurements", "r²SCAN": 73.92, "HSE06": 73.91, "PBEsol": 73.98}, {"member": "hydroxylated α-Al₂O₃(0001), with 15.3 bridging OH per nm²", "note": "3d5/2 of Br (which has no bond to the surface); its sort is unchecked against measurements", "r²SCAN": 72.12, "HSE06": 72.06, "PBEsol": 72.23}, {"member": "hydroxylated α-Al₂O₃(0001), with 5.1 terminal OH and 5.1 bridging OH per nm²", "note": "3d5/2 of Br, bonded to Al of the surface; its sort is unchecked against measurements", "r²SCAN": 74.66, "HSE06": 74.67, "PBEsol": 74.66}], "agreement": {"margin": 0.1, "all methods": {"on_each_member's_sign": {"agree": 3, "disagree": 0}, "on_each_pair's_order": {"agree": 3, "disagree": 0}}, "HSE06 against r²SCAN": {"on_each_member's_sign": {"agree": 3, "disagree": 0}, "on_each_pair's_order": {"agree": 3, "disagree": 0}, "mean_difference": -0.02, "mean_absolute_difference_as_percent_of_the_mean_size": 0.0, "mean_absolute_difference_in_changes_between_members_as_percent_of_their_mean_size": 2.8}, "PBEsol against r²SCAN": {"on_each_member's_sign": {"agree": 3, "disagree": 0}, "on_each_pair's_order": {"agree": 3, "disagree": 0}, "mean_difference": 0.0567, "mean_absolute_difference_as_percent_of_the_mean_size": 0.1, "mean_absolute_difference_in_changes_between_members_as_percent_of_their_mean_size": 4.3}}}, {"quantity": "shift from free HBr's Br bonded to H, in eV", "methods_and_checks": ["Plane-wave PAW DFT in VASP 6.6.1, as the difference of total energies with and without a core hole, corrected on a surface for the hole's periodic images. Each functional takes the same structure, which r²SCAN+rVV10 in our DFT code relaxed, mostly from a learned potential's proposal. Each element's binding energies are tied to one measured line, so the functionals' agreement on their size shows little, and it's their changes between members that test them. The runs have a frozen core, and on our test molecules r²SCAN's 2p shifts of Al, Si, P and S were on average 6 to 7% larger than all-electron PySCF's, by up to 0.6 eV, and some metals' were off by as large a share or more. A small shift whose initial- and final-state parts nearly cancel can be off by a larger one. A member with unlike atoms of an element gives the sort that its note names. Unless the quantity names an element, that atom can be of another element from one member to the next, as the one that binds comes first. Outside metals each face has its own zero, its vacuum level, so a change of binding energy between faces includes that of their potentials, and spectra wouldn't show it as it stands. Members can differ in their site and coverage, and their own records have the known errors."], "members": [{"member": "bare α-Al₂O₃(0001)", "note": "3d5/2 of Br, bonded to Al of the surface; counted from free HBr's Br bonded to H; its sort is unchecked against measurements", "r²SCAN": -3.44, "HSE06": -3.45, "PBEsol": -3.38}, {"member": "hydroxylated α-Al₂O₃(0001), with 15.3 bridging OH per nm²", "note": "3d5/2 of Br (which has no bond to the surface); counted from free HBr's Br bonded to H; its sort is unchecked against measurements", "r²SCAN": -5.24, "HSE06": -5.3, "PBEsol": -5.13}, {"member": "hydroxylated α-Al₂O₃(0001), with 5.1 terminal OH and 5.1 bridging OH per nm²", "note": "3d5/2 of Br, bonded to Al of the surface; counted from free HBr's Br bonded to H; its sort is unchecked against measurements", "r²SCAN": -2.7, "HSE06": -2.69, "PBEsol": -2.7}], "agreement": {"margin": 0.1, "all methods": {"on_each_member's_sign": {"agree": 3, "disagree": 0}, "on_each_pair's_order": {"agree": 3, "disagree": 0}}, "HSE06 against r²SCAN": {"on_each_member's_sign": {"agree": 3, "disagree": 0}, "on_each_pair's_order": {"agree": 3, "disagree": 0}, "mean_difference": -0.02, "mean_absolute_difference_as_percent_of_the_mean_size": 0.7, "mean_absolute_difference_in_changes_between_members_as_percent_of_their_mean_size": 2.8}, "PBEsol against r²SCAN": {"on_each_member's_sign": {"agree": 3, "disagree": 0}, "on_each_pair's_order": {"agree": 3, "disagree": 0}, "mean_difference": 0.0567, "mean_absolute_difference_as_percent_of_the_mean_size": 1.5, "mean_absolute_difference_in_changes_between_members_as_percent_of_their_mean_size": 4.3}}}, {"quantity": "shift from the substrate's own line, of a surface atom that the species has changed, in eV", "methods_and_checks": ["Plane-wave PAW DFT in VASP 6.6.1, as the difference of total energies with and without a core hole, corrected on a surface for the hole's periodic images. Each functional takes the same structure, which r²SCAN+rVV10 in our DFT code relaxed, mostly from a learned potential's proposal. Each element's binding energies are tied to one measured line, so the functionals' agreement on their size shows little, and it's their changes between members that test them. The runs have a frozen core, and on our test molecules r²SCAN's 2p shifts of Al, Si, P and S were on average 6 to 7% larger than all-electron PySCF's, by up to 0.6 eV, and some metals' were off by as large a share or more. A small shift whose initial- and final-state parts nearly cancel can be off by a larger one. A member with unlike atoms of an element gives the sort that its note names. Unless the quantity names an element, that atom can be of another element from one member to the next, as the one that binds comes first. Outside metals each face has its own zero, its vacuum level, so a change of binding energy between faces includes that of their potentials, and spectra wouldn't show it as it stands. Members can differ in their site and coverage, and their own records have the known errors."], "members": [{"member": "bare α-Al₂O₃(0001)", "note": "2p3/2 of surface Al bonded to 3 O, and to Br of the species; its sort is unchecked against measurements", "r²SCAN": 0.01, "HSE06": 0.06, "PBEsol": 0.09}, {"member": "hydroxylated α-Al₂O₃(0001), with 15.3 bridging OH per nm²", "note": "1s of surface O bonded to 2 H and 2 Al; its sort is unchecked against measurements", "r²SCAN": 3.22, "HSE06": 3.24, "PBEsol": 3.01}, {"member": "hydroxylated α-Al₂O₃(0001), with 5.1 terminal OH and 5.1 bridging OH per nm²", "note": "2p3/2 of surface Al bonded to 4 O, and to Br of the species; its sort is unchecked against measurements", "r²SCAN": 0.53, "HSE06": 0.56, "PBEsol": 0.56}], "agreement": {"margin": 0.1, "all methods": {"on_each_member's_sign": {"agree": 2, "disagree": 0, "too_close_to_tell": 1}, "on_each_pair's_order": {"agree": 3, "disagree": 0}}, "HSE06 against r²SCAN": {"on_each_member's_sign": {"agree": 2, "disagree": 0, "too_close_to_tell": 1}, "on_each_pair's_order": {"agree": 3, "disagree": 0}, "mean_difference": 0.0333, "mean_absolute_difference_as_percent_of_the_mean_size": 2.7, "mean_absolute_difference_in_changes_between_members_as_percent_of_their_mean_size": 0.9}, "PBEsol against r²SCAN": {"on_each_member's_sign": {"agree": 2, "disagree": 0, "too_close_to_tell": 1}, "on_each_pair's_order": {"agree": 3, "disagree": 0}, "mean_difference": -0.0333, "mean_absolute_difference_as_percent_of_the_mean_size": 8.5, "mean_absolute_difference_in_changes_between_members_as_percent_of_their_mean_size": 9.0}}}]}